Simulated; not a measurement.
{"formula": "Ga3AsSe3", "space_group": "Cm", "property": "Pockels effect", "method": {"name": "r²SCAN perturbation theory for χ⁽²⁾, the Raman tensors and the Born charges, and r²SCAN+rVV10 finite displacements for the vibrations at Γ, in a clamped cell at 0 K and at low optical frequency", "program": "The DFT code, with our own scripts for combining those by Veithen, Gonze and Ghosez's formula", "known_error": "In our tests on three crystals whose gaps in r²SCAN are under 1.5 eV, CdSe's r was 0.9 times the measured one, GaAs's 1.4 times, and CuCl's had the wrong sign."}, "notes": ["r is in Voigt's notation, with x along a, y along b and z normal to both. Symmetry gives the entries that aren't listed, and all change sign in the inverted crystal.", "Each largest value is over all polarisations of the light and directions of the field. The field's sense, which isn't given, is the one that makes r positive, and its parts' signs follow that.", "A field E changes the refractive index n by −n³rE/2.", "The electrons' and the ions' parts are given for the six largest entries only."], "caution": "The crystal's structure or ground state is in some doubt; see the notes after the results.", "structure": {"cell": {"a": 12.975, "b": 3.88, "c": 6.787, "beta": 99.2}, "sites": [["Ga", "2a", 0, 0, 0], ["Ga", "2a", 0.2313, 0, 0.7664], ["Ga", "2a", 0.4937, 0, 0.5056], ["As", "2a", 0.4231, 0, 0.8157], ["Se", "2a", 0.1821, 0, 0.0816], ["Se", "2a", 0.6821, 0, 0.5427], ["Se", "2a", 0.9213, 0, 0.3095]], "relaxed_in": "r²SCAN+rVV10", "starting_structure": "a calculated one, made by putting other elements into a structure from the Materials Project or the Crystallography Open Database and relaxing it with the learned potential PET-OMat"}, "values": {"largest_r_pm_per_V": 4.26, "largest_n3r_pm_per_V": 96.6, "largest_n3r_over_the_permittivity_along_the_field_pm_per_V": 8.43, "of_the_largest_r": {"light_polarised": "at θ = 54° from z and φ = 78° from x", "field": "at θ = 58° from z and φ = 70° from x", "electrons_part_pm_per_V": 4.17, "ions_part_pm_per_V": 0.08, "clamped_permittivity_along_the_field": 11.9, "vibrations_that_give_most": [{"frequency_cm-1": 44, "part_pm_per_V": 0.72, "kinetic_energy": "74% on Se, 16% on Ga and 10% on As"}]}, "of_the_largest_n3r_over_the_permittivity": {"light_polarised": "at θ = 62° from z and φ = 80° from x", "field": "at θ = 40° from z and φ = 57° from x", "refractive_index": 2.838, "r_pm_per_V": 4.06, "electrons_part_pm_per_V": 3.95, "ions_part_pm_per_V": 0.11, "clamped_permittivity_along_the_field": 11.0, "vibrations_that_give_most": [{"frequency_cm-1": 44, "part_pm_per_V": 0.42, "kinetic_energy": "74% on Se, 16% on Ga and 10% on As"}, {"frequency_cm-1": 157, "part_pm_per_V": 0.28, "kinetic_energy": "69% on Se and 29% on Ga"}]}, "r_pm_per_V": {"r42": 3.43, "r23": 3.29, "r31": 2.25, "r11": -2.19, "r53": 2.16, "r21": 1.18, "r51": -1.07, "r13": -0.75, "r62": 0.62, "r33": -0.46}, "electrons_parts_pm_per_V": {"r42": 3.32, "r23": 3.2, "r31": 2.26, "r11": -2.71, "r53": 2.27, "r21": 0.99}, "ions_parts_pm_per_V": {"r42": 0.11, "r23": 0.09, "r31": -0.01, "r11": 0.52, "r53": -0.11, "r21": 0.19}, "refractive_indices_for_light_polarised": {"at θ = 48° from z and φ = 0° from x": 2.79, "at θ = 42° from z and φ = 180° from x": 2.815, "along b": 2.851}}, "ground_state": {"method": "r²SCAN+rVV10", "program": "dft", "energy_above_hull_meV_per_atom": 10, "magnetic_order": "none"}, "notes_on_the_results": {"notes": ["The electrons' response keeps r²SCAN's own gap, which is about 0.8 eV on its k-mesh, though a mesh can miss the band edges. The cell is clamped, as above its acoustic resonances, so the part that a piezoelectric strain adds is left out.", "The product n³r is largest for about the same light and field as r.", "The remaining notes are on the crystal's structure and ground state.", "At its size, the gap in r²SCAN+rVV10 is typically 20 to 40% too narrow, by our tests, and can be under half the real one."]}, "run_times": {"this_property": ["r²SCAN DFPT Raman tensors and χ⁽²⁾ with their ground state (7 atoms, 144 k-points, 726-point k-mesh for the density and further k-points of its own for the field's response): 10 min on 16 vCPUs (Intel Xeon).", "r²SCAN+rVV10 finite-difference Γ-point phonons with their ground state (7 atoms, 128 k-points): 2.1 min on 16 vCPUs (Intel Xeon).", "r²SCAN DFPT permittivity and Born charges with their ground state (7 atoms, 128 k-points, 363-point k-mesh for the density and further k-points of its own for the field's response): 86 s on 16 vCPUs (AMD EPYC).", "Together these used 3.7 vCPU-hours."]}}